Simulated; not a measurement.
{"formula": "SrMg3SiN4", "space_group": "I4_1/a", "property": "point defect", "of": {"defect": "Si vacancy"}, "method": {"name": "r²SCAN supercell at one k-point, searched from several starting structures in PBEsol, corrected for its size, and set against HSE06's band edges", "program": "VASP 6.6.1, with our DFT code for the band edges and the permittivity, and pydefect 0.10.1 for the correction", "known_error": "This sort of defect wasn't checked systematically, but donors' levels deeper than 0.1 eV were 0.4 eV from measured ones on average, and anion vacancies' 0.6 eV, and localised holes were up to 0.8 eV too deep; formation energies were 0.5 eV off for Schottky and Frenkel pairs, nearly all in halides, and a like calculation of neutral oxygen vacancies was 0.8 eV off."}, "notes": ["Charges from +4 to −4 were calculated, in a supercell of 72 atoms whose images lie 10.6 Å apart. There, at one mean-value k-point, away from Γ, VASP relaxed 70 defect structures with PBEsol, and then, with r²SCAN, the best at each charge that the defect held. A relaxation stops, often at its first step in the second functional, once it is predicted to gain under 4 meV more in the first or 8 meV in the second, and that gain is counted. One that runs out of steps may have up to 50 meV left. The size correction (after Kumagai and Oba) uses a static permittivity of 16.7 to 17.1 by axis.", "The remaining notes are on the crystal's structure and ground state.", "The gap in r²SCAN is typically 20 to 30% too narrow, by our tests."], "caution": "Some of these results are doubtful; see the notes after them.", "values": {"host_band_gap_eV": 3.76, "stable_charges": null, "transition_levels": [{"charges": "+4/+3", "above_valence_band_eV": 0.24, "below_conduction_band_eV": 3.52}, {"charges": "+3/+2", "above_valence_band_eV": 1.11, "below_conduction_band_eV": 2.65}, {"charges": "+2/+1", "above_valence_band_eV": 1.58, "below_conduction_band_eV": 2.18}, {"charges": "+1/0", "above_valence_band_eV": null, "below_conduction_band_eV": null}, {"charges": "0/-1", "above_valence_band_eV": null, "below_conduction_band_eV": null}, {"charges": "-1/-2", "above_valence_band_eV": 1.87, "below_conduction_band_eV": 1.9}, {"charges": "-2/-3", "above_valence_band_eV": null, "below_conduction_band_eV": null}, {"charges": "-3/-4", "above_valence_band_eV": 2.55, "below_conduction_band_eV": 1.21, "kind": "hole localised at the defect"}], "formation_energy_with_fermi_level_at_valence_band_top_eV": {"+4": 1.71, "+3": 1.95, "+2": 3.07, "+1": 4.65, "0": null, "-1": 8.09, "-2": 9.96, "-3": 12.07, "-4": 14.62}, "formation_energy_with_fermi_level_in_mid_gap_eV": null, "growth_for_these_energies": {"favours_the_defect": "most", "chemical_potentials_from_elements_at_0_K_eV": {"Si": -3.37}, "in_equilibrium_with": ["N₂ gas at 1000 K and 1 bar", "solid Mg₃N₂ from the Materials Project", "solid SrMg₂N₂ from the Materials Project"]}, "opposite_growth": {"chemical_potentials_from_elements_at_0_K_eV": {"Si": -0.87}, "in_equilibrium_with": ["solid MgSiN₂ from the Materials Project", "solid SrMgSi (structure by analogy)"], "adds_to_formation_energy_eV": 2.49}, "unpaired_electrons": {"+4": 0, "+3": 1, "+2": 0, "+1": 1, "0": 0, "-1": 3, "-2": 2, "-3": 1, "-4": 0}, "capture_of_a_carrier": {"charge_before": -1, "captures": "electron", "zero_phonon_line_eV": 1.9, "relaxation_energy_eV": 0.59, "mean_phonon_energy_meV": 51, "huang_rhys_factor": 11.5, "classical_barrier_to_nonradiative_capture_eV": 0.72, "emission_peak_if_radiative_eV": 1.3, "emission_width_at_300_K_eV": 0.47}}, "structure": {"origin_choice": 2, "cell": {"a": 11.519, "c": 13.543}, "sites": [["Sr", "16f", 0.2393, 0.0113, 0.3248], ["Mg", "16f", 0.0032, 0.3898, 0.8204], ["Mg", "16f", 0.0213, 0.4104, 0.5604], ["Mg", "16f", 0.0264, 0.4044, 0.0621], ["Si", "16f", 0.0358, 0.427, 0.3064], ["N", "16f", 0.0436, 0.096, 0.4171], ["N", "16f", 0.0531, 0.0767, 0.2001], ["N", "16f", 0.0804, 0.0749, 0.6856], ["N", "16f", 0.0934, 0.086, 0.9485]], "relaxed_in": "r²SCAN", "starting_structure": "a measured one from the Crystallography Open Database"}, "ground_state": {"method": "r²SCAN", "program": "our DFT code", "energy_above_hull_meV_per_atom": 0, "magnetic_order": "none"}, "notes_on_the_results": {"notes": ["Aligned by the mean electrostatic potential, HSE06's valence-band top lies 0.59 eV below r²SCAN's, and its conduction-band bottom level with r²SCAN's, whose gap is 3.17 eV with the supercell's settings. Unless it is said below, a deep level stays put while those edges move, so its depth changes by that edge's shift.", "The level (−2/−3) isn't settled, since if the localised hole comes out too deep, it comes out too near the valence band. The crossing (−2/−4) doesn't depend on that, and lies 2.33 eV above the valence-band top. At the level (−3/−4) the hole is localised on a single N (one with 3 Mg and 2 Sr neighbours). Its energy is taken from the orbital that it empties, in the distorted cell with that orbital filled, since r²SCAN would spread it out, and moves with the valence-band top from r²SCAN to HSE06.", "At a charge of −4, its 4 nearest N (at first 1.77 Å away) move by 0.3 to 0.7 Å outwards. At a charge of −2, with two unpaired electrons and 82% of the atoms' spin on three N, its 4 nearest N (at first 1.77 Å away) move by 0.1 to 0.6 Å outwards. At a charge of −1, with three unpaired electrons and 84% of the atoms' spin on four N, its 4 nearest N (at first 1.77 Å away) move by 0.1 to 0.5 Å outwards. At a charge of +1, with one unpaired electron and 65% of the atoms' spin on five N and two Mg, one N atom nearby moves 1.8 Å, into the empty site, and then has 2 N at 1.34 Å. At a charge of +2, one N atom nearby moves 2.3 Å, into the empty site, and then has 3 N at 1.35 to 1.38 Å. At a charge of −3 the defect has the localised hole. 65% of its orbital is on one N, with 9% on another N and 8% on one Sr nearby. The first N's 3 bonds to Mg, of 1.97 to 2.04 Å, lengthen by 0.05 Å, and its 2 bonds to Sr, of 2.41 to 2.49 Å, lengthen by 0.13 Å.", "At a charge of −1 the defect can capture an electron from the conduction-band bottom, which frees 1.90 eV. The atoms then move, by 1.7 amu^½ Å in mass-weighted distance, and give 0.59 eV to phonons, so the emission peaks at 1.30 eV. Of that relaxation, 0.26 eV is the correction for the cell's size, mostly for the ions' polarisation beyond it. The motion and its forces are only those within the cell. By the forces that set off that motion, the phonons' mean energy is 51 meV, and so the Huang–Rhys factor is 12. That makes the band 0.41 eV wide at half its height in the cold, and 0.47 eV at 300 K. The two states' parabolas cross 0.72 eV up, which is the classical barrier to capture without light. Any error in HSE06's gap passes into these energies. Stiff modes rule the phonons' mean energy, so the Huang–Rhys factor is a lower bound. In our tests in GaN, this method's emission peaks were 0.15 to 0.9 eV too low.", "At a charge of −2 or above, the vacancy's holes can bond the anions around it in many ways. So further starting structures brought those anions together, or moved one towards the empty site. The most promising new structures, if any, were also relaxed in r²SCAN, and count where it finds them clearly lower. A still lower one isn't ruled out. That near the valence-band top, and at so high a charge, (+4/+3) may not lie in the gap at all, given the error of the correction for the cell's size.", "The closed shell at a charge of 0 came out unstable beside a stable open one, from whose structure it wasn't started. So a lower form or spin of it may have been missed, and its energy and levels aren't settled. That charge may be the lowest in mid-gap, so the energy there isn't settled. By this method a hole also traps itself in the perfect crystal, by perhaps 0.16 eV, so no more than the rest of its depth binds it to the defect.", "These numbers aren't settled, and are only for information. The charges that came out stable are +4, +3, +2, +1, −1, −2, −3 and −4. With the Fermi level at the valence-band top, the formation energy came out at 6.65 eV at a charge of 0. Counted from the valence-band top, the runs put the level (+1/−1) at 1.72 eV and the level (−2/−3) at 2.11 eV. In mid-gap the formation energy came out at 6.20 eV.", "N₂ is taken as no richer than at 1000 K and 1 bar, and all else is at 0 K. With the Fermi level less than 0.11 eV below the conduction-band bottom its energy is below zero, so it would form until it had pushed the Fermi level back.", "The size correction reaches 3.2 eV, so the energy at a charge of −4 is less sure. The level (+4/+3) lies inside r²SCAN's own valence band, and would leave the gap if it moved with that edge to HSE06's. By this method, the last hole at a charge of +4 is bound hardly more deeply, if at all, than one that traps itself in the perfect crystal, which gains perhaps 0.16 eV with its self-interaction avoided. So it may belong or pass to the host, and that charge may not be stable. The charge −3 is stable by only 0.22 eV, which is within this method's error, so it may not be stable at all. Its structure at a charge of +4, +3 and 0 isn't described here, and may differ by bonds that are broken or made. Each charge's spin was chosen at a k-point that splits degenerate levels, and in PBEsol unless another came close there, so a higher one may be the true one. At a charge of +2 it has in effect become N on Si's site beside a vacancy of N. No barrier to that change was calculated, so a plain vacancy may persist, with other levels. Only the nearest neighbours are listed, so longer bonds may be left out. HSE06 often makes so wide a gap too narrow, by a few tenths of an eV or, in the widest, by over 2 eV, so levels may lie further from one edge or both than is given, and one just inside the true gap may be missed. The edges' error also passes into the formation energies of charged states, and of those with a shallow or localised carrier."]}, "run_times": {"this_property": ["Our DFT code, r²SCAN single point (72 atoms, 16 k-points): 28 s on 4 vCPUs (Intel Xeon 6975P-C).", "Our DFT code, HSE06 single point with band energies (72 atoms, 2×2×2 k-mesh, bands at 2 k-points): 3.5 min on 32 vCPUs (AMD EPYC).", "Our DFT code, r²SCAN single point with band energies (72 atoms, 3×3×3 k-mesh, bands at 4 k-points): 13 s on 16 vCPUs (AMD EPYC).", "Our DFT code, r²SCAN DFPT Γ-point phonons, permittivity and Born charges with their ground state (72 atoms, 16 k-points, further k-points of its own for the field's response): 5.7 min on 16 vCPUs (AMD EPYC).", "pydefect, finite-size charge corrections, 80 runs: 2 to 3 s each on 4 vCPUs, summing to 3.0 min.", "Its runs, timed or not, include those on the perfect crystal, and any on an element, but not those behind its hull of competing phases."]}}